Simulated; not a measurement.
{"title": "Electromigration: the electrons' wind on Rh as it jumps into a vacancy of RhSi", "method": "Plane-wave PAW DFT, at 570 eV with a Fermi–Dirac smearing of 0.1 eV and no spin–orbit coupling, in a cell of 128 sites at the cold lattice. r²SCAN relaxed this named jump's ends, from shaken starts, and its path, by a nudged elastic band of five images that also tried three routes to the side, and searched its start and top for lower electronic states. Other routes through the crystal weren't searched here. On a spline through that band, and with no further relaxation, 13 images gave self-consistent Hamiltonians on 4×4×4 k-points, which the program projected on s, p and d orbitals on 2×2×2. The highest energy is that of a parabola through the top three. The wind is from our own script, and not from that program. It sets each Hamiltonian into the infinite crystal, solves for the scattered waves at the Fermi level (broadened by 0.06 eV) to all orders, fills them as a current would with one relaxation time for all, and sums their work on the atom and its yielding neighbours. Between images it interpolates the Hamiltonians by a cubic, and takes more points of that wherever the force peaks. PBEsol, RPBE and LAK take the same path, scaled to each one's own volume of the crystal, and start from the same spin state. This is a jump in the bulk, whereas atoms in a thin line mostly move along its boundaries and faces. LAK's energies aren't given.", "our tests": "From cells of 64 sites to ones of 108 or 125, r²SCAN's K changed by 1 to 11% for the own atoms of Al, Cu and Mo, by 9 µΩ·cm (over half of a value near zero) for Rh's, and by 40% for Ni in NiAl. From about 100 sites to twice as many, it changed by 7% for that jump and by 4% for one of Al in CuAl2. Twice as many images changed it by 2% or less for Mn in Cu and Nb in Al3Nb, by 3 and 12 µΩ·cm (17% and nearly all, of values near zero) for Ir in IrAl and Rh in RhSi, and by 6 to 48% for Co in Cu, Rh, Ir, W and Co2Si, whose electronic state seems to switch on the way. A band of 11 images changed it by at most 5% in five crooked jumps, and twice the broadening raised Mo's by 11%. On unrelaxed jumps in PBEsol, a rough second route through the program's own linear response gave the force at the top within about 15% in Cu and Al and 35% in Mo. The single relaxation time is untested, and matters most where electrons and holes nearly cancel.", "lab check": "This method missed its lab check. Against 14 firmly measured effective charges times resistivities, nearly all in noble or simple metals, the main method had the wrong sign in 1 (sodium, whose cold cell distorted), and erred by a factor of 1.7 on average, with a wrong sign counted as tenfold. Against 14 less certain ones it had the wrong sign in 4, and the factor was 3.3. In transition metals its sign was wrong in 3 of 4. Most measurements include the direct force, and laboratories differ severalfold. We found none for Ru, Mo, Rh, Ir, W or a compound.", "host": {"formula": "RhSi", "structure": "MnP type", "space group": "Pnma (62)", "a, b and c in r²SCAN, Å": [5.545, 3.095, 6.372]}, "jump": {"sites": "from the Rh site to another", "length, Å": 3.01, "in units of a, b and c": [0.0, -0.5, 0.4], "its path, in r²SCAN": "With its copies this jump leads only along chains. By itself it then carries matter only that way, so K along the jump needn't be that of the drift."}, "result": {"about": "K is the current's work over the whole jump, divided by the jump's length, the charge e and the current density. It's negative where the atom is pushed along the electrons' flow, towards the anode, and K over the metal's resistivity is the wind's part of this jump's effective charge Z*. The field's direct force isn't in it. An element's measured Z* combines all the jumps that carry it through the crystal, and a solute's also has the flow of vacancies around it.", "the wind's coefficient K, in µΩ·cm, for a current along the jump": {"r²SCAN": 43, "PBEsol": 54, "RPBE": 38, "LAK": 32}, "K with the Fermi level 0.05 eV lower and higher, in r²SCAN": [73, 85], "direction": "As calculated, with the current along the jump, the wind pushes it against the electrons' flow in each method, and their range is 53% of their mean. K's real sign may be the opposite, since this method often had the wrong sign against the few, uncertain measurements in transition metals. This record's doubts may reach the sign too.", "K for other currents, over the jump's length in their direction, in r²SCAN": {"along b": -205, "along c": 131}, "the size of its mean force at 10 MA/cm², in r²SCAN, eV/µm": 0.043, "the highest energy over the start, with no current, eV": {"r²SCAN": 3.34, "PBEsol": 3.28, "RPBE": 3.0}, "rates": {"about": "The common logarithm of (kT/h) exp(−E/kT), per second, for this jump once the vacancy is there, with the highest energy as E. The prefactor is assumed, so it may be a power of ten or two off. In our tests, larger cells changed such barriers by up to 7%, or by up to about 2.5 powers of ten at 105 °C.", "105 °C": {"r²SCAN": -31.6, "PBEsol": -30.8, "RPBE": -27.1}, "400 °C": {"r²SCAN": -11.9, "PBEsol": -11.4, "RPBE": -9.3}}}, "along the path, in r²SCAN": {"the atom's progress along the jump at each image, Å": [0.05, 0.21, 0.41, 0.67, 0.95, 1.22, 1.5, 1.78, 2.06, 2.33, 2.57, 2.78, 2.96], "energy at each image, eV": [0.0, 0.19, 0.71, 1.6, 2.62, 3.26, 3.32, 3.01, 2.38, 1.5, 0.68, 0.19, 0.0], "K in each stretch between images, µΩ·cm": [-125, 189, 262, 65, -1, 86, 261, -78, -100, 37, -6, -168], "its nearest atoms in r²SCAN, Å": {"at the start": ["1 Si at 2.38", "1 Si at 2.42", "2 Si at 2.45", "1 Si at 2.48", "1 Si at 2.51", "1 Rh at 2.84", "1 Rh at 2.85"], "at the top": ["1 Si at 2.20", "1 Si at 2.32", "1 Si at 2.43"]}, "the whole defect's resistivity, µΩ·cm per at.%": {"by our script, with Ziman's formula, along the jump": {"at the start": 54.2, "at the middle image": 158.0}, "at the start, as a mean over directions": {"by that formula": 96.2, "by the program's own solver, in r²SCAN": 85.6}}}, "doubts": ["Some of these results are doubtful; see the notes after them."], "series": ["The electrons' wind on the host atoms in conductors for wiring"], "structures, in r²SCAN": {"crystal": {"primitive vectors, Å": [[0.0, -3.0947, 0.0], [-5.545, 0.0, 0.0], [0.0, 0.0, -6.3721]], "atoms, Å": ["Si -1.7534 -2.3211 -0.3642", "Si -3.7915 -0.7737 -6.008", "Si -4.5259 -2.3211 -2.8219", "Si -1.0191 -0.7737 -3.5502", "Rh -2.7604 -2.3211 -4.4763", "Rh -2.7846 -0.7737 -1.8959", "Rh -5.5329 -2.3211 -5.0819", "Rh -0.0121 -0.7737 -1.2902"], "supercell, in primitive vectors": [[0, 0, -2], [0, -2, -1], [-4, 0, -1]]}, "the jump's two sites, Å": [[-2.7604, -2.3211, -4.4763], [-2.7846, -3.8684, -1.8959]], "the atom and its nearest at the start, from its first site": ["Rh 0.01 -0.023 0.044", "Si -1.701 -0.03 1.702", "Si -1.024 -1.548 -1.529", "Si -1.036 1.535 -1.528", "Si 1.691 -1.548 0.972", "Si 1.738 1.526 0.931", "Si 1.01 -0.011 -2.261", "Rh 2.771 -0.019 -0.609", "Rh -2.761 -0.007 -0.605", "Rh -0.021 1.564 2.587", "Rh 0.01 -3.073 0.044", "Rh -0.002 3.078 0.004", "Si -1.701 -3.067 1.702", "Si -1.768 3.096 1.664", "Si 1.01 -3.085 -2.261", "Si 1.011 3.081 -2.253", "Si 3.77 -0.009 1.653", "Si 0.993 -0.064 4.05", "Rh -0.023 -1.548 -3.802", "Rh -0.023 1.541 -3.791"], "the atom and its nearest at the top, from its first site": ["Rh 0.363 -0.488 1.333", "Si 2.04 -1.775 0.728", "Si -1.862 0.023 1.756", "Si 1.607 1.553 0.913", "Rh -0.073 1.8 2.621", "Si 0.91 -0.077 3.939", "Rh 0.044 -3.16 0.027", "Rh 2.694 -1.502 3.089", "Rh 2.74 0.069 -0.618", "Si -0.988 -1.506 -1.437", "Si -1.656 -3.013 1.7", "Si 3.781 0.067 1.631", "Rh 2.725 1.578 3.179", "Rh -2.695 0.002 -0.598", "Si -1.028 1.526 -1.477", "Si 1.065 0.018 -2.303", "Si 0.966 -2.986 4.069", "Rh -2.804 -1.582 3.233", "Rh -0.016 3.162 0.005", "Si -1.027 -1.57 4.825", "Si -1.804 3.133 1.647"]}, "notes_on_the_results": {"doubts": ["This crystal has few carriers, and our tests were in good metals, so K may be far off."]}, "run_times": ["r²SCAN relaxation of the perfect crystal (8 atoms): 25 s on 8 vCPUs (AMD EPYC).", "r²SCAN relaxations and nudged elastic band in the DFT code (127 atoms): 8,802 s on 16 vCPUs (AMD EPYC).", "r²SCAN single points along a jump, with their models in local orbitals, in the DFT code (127 atoms): 16,569 s on 32 vCPUs (Intel Xeon).", "PBEsol stresses of the perfect crystal, for its volume, in the DFT code (8 atoms): 35 s on 8 vCPUs (AMD EPYC).", "PBEsol single points along a jump, with their models in local orbitals, in the DFT code (127 atoms): 6,062 s on 32 vCPUs (Intel Xeon).", "RPBE stresses of the perfect crystal, for its volume, in the DFT code (8 atoms): 33 s on 8 vCPUs (AMD EPYC).", "RPBE single points along a jump, with their models in local orbitals, in the DFT code (127 atoms): 4,881 s on 32 vCPUs (Intel Xeon).", "LAK stresses of the perfect crystal, for its volume, in the DFT code (8 atoms): 53 s on 8 vCPUs (AMD EPYC).", "LAK single points along a jump, with their models in local orbitals, in the DFT code (127 atoms): 5,188 s on 32 vCPUs (AMD EPYC).", "r²SCAN residual resistivity in the DFT code (127 atoms): 730 s on 16 vCPUs (AMD EPYC)."]}